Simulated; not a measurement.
{"formula": "CaZrS3", "space_group": "Pnma", "property": "orbital make-up of the electronic states", "method": {"name": "r²SCAN, with Löwdin's projections of the states", "program": "our DFT code", "known_error": "In our tests on 61 crystals, our DFT code and VASP agreed within 0.05 eV on a centre and 1 point on a share nine times in ten, but another choice of orbitals often changes a share by 10 to 60% of itself, and typically moves a centre by 0.1 eV, or by 0.3 for an early metal's d and 0.7 for a metal's p."}, "notes": ["Our DFT code projects the states on free atoms' orbitals, made orthogonal by Löwdin's method, and our own script averages over energy, so counts and shares are approximate.", "A shell's centre is the mean energy of the middle 80% of its filled states, over all its element's atoms, and its marks are the means around their 10% and 90% points. Its count includes its share of the bonds, so a formally empty shell has one too.", "Energies are from the valence-band top, and states are counted down to −17 eV. A shell may have gaps between its marks, so its centre is a mean and needn't be a level. Weight in a distant band can pull a mark far out, and the centre too.", "The shares of the highest filled and the lowest empty state are means over any states that are degenerate with them. Those within 0.3 eV can differ, since a flatter band nearby can outweigh that state.", "The rest of the states lies in shells that aren't named, such as most elements' outer s, or in no orbital, as between the atoms. Most metals' empty p shells aren't projected on, so their neighbours' counts and shares take in part of that weight.", "The empty d shell of Ca is projected on for the shares, and not for the counts.", "The d shell of Ca is wide enough to take in part of the neighbours' states, so its weight in the filled states can be too high.", "The remaining notes are on the crystal's structure and ground state.", "The gap in r²SCAN is typically 20 to 30% too narrow, by our tests."], "structure": {"cell": {"a": 7.056, "b": 9.623, "c": 6.556}, "sites": [["Ca", "4c", 0.0921, 0.25, 0.4671], ["Zr", "4a", 0, 0, 0], ["S", "4c", 0.4648, 0.25, 0.6253], ["S", "8d", 0.1904, 0.5635, 0.683]], "relaxed_in": "r²SCAN", "starting_structure": "a calculated one from the Materials Project"}, "values": {"filled_shells": {"Zr 4d": {"electrons_per_atom": 2.6, "centre_eV": null, "lower_mark_eV": null, "upper_mark_eV": -1.2}, "S 3p": {"electrons_per_atom": 4.9, "centre_eV": -2.05, "lower_mark_eV": -3.7, "upper_mark_eV": -0.6}}, "shares_within_0.3_eV_of_the_valence_band_top_percent": {"S 3p": 93, "Zr 4d": 4, "Ca 3d": 2, "the rest": 2}, "shares_within_0.3_eV_of_the_conduction_band_bottom_percent": {"Zr 4d": 87, "S 3p": 7, "Ca 3d": 3, "the rest": 4}, "shares_of_the_highest_filled_state_percent": {"S 3p": 97, "Ca 3d": 1, "the rest": 2}, "shares_of_the_lowest_empty_state_percent": {"Zr 4d": 89, "S 3p": 6, "Ca 3d": 2, "the rest": 4}}, "ground_state": {"method": "r²SCAN", "program": "our DFT code", "energy_above_hull_meV_per_atom": 29, "magnetic_order": "none"}, "notes_on_the_results": {"notes": ["Part of Zr 4d lies far down, among the s bands, which pull its lower mark down to −9.8 eV, and can pull its centre too, which comes out at −3.30 eV, so neither is given as a value."]}, "run_times": {"this_property": ["Our DFT code, r²SCAN single point with density of states, 2 runs (20 atoms, 48 k-points, 432-point k-mesh for the density of states): 29 to 37 s each on 16 vCPUs (AMD EPYC).", "Of these, the runs added for the analysis of the shells (methods run: r²SCAN) used 9.9 vCPU-minutes.", "Of these, the runs added for the analysis of the band edges (methods run: r²SCAN) used 7.7 vCPU-minutes.", "A calculation may also rest on runs that weren't added for it."]}}